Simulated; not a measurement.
{"formula": "AgZnRuF6", "space_group": "P-31c", "property": "Bader charges", "method": {"name": "r²SCAN, with Bader's analysis of the density", "program": "our DFT code", "known_error": "In our tests on over 100 crystals, our DFT code's and VASP's mean charges of an element differed by 0.01 e in the median, and by about 0.3 e at most, in perchlorates, where our DFT code's match a calculation with all the electrons."}, "notes": ["A Bader charge is not an oxidation state: in a salt it's usually smaller, and in an alloy it also counts how the atoms share the space.", "Our own script averages the atoms' charges, and gives any maximum of the density on a bond between two like atoms of a non-metal or metalloid to those atoms.", "The remaining notes are on the crystal's structure and ground state.", "r²SCAN can choose the wrong magnetic order, or give one to a crystal that really has none."], "caution": "The crystal's structure or ground state is in some doubt; see the notes after the results.", "values": {"mean_charges_e": {"Ag": 0.85, "Zn": 1.51, "Ru": 1.79, "F": -0.69}, "mean_basin_volumes_Å3": {"Ag": 20.2, "Zn": 8.9, "Ru": 12.5, "F": 14.3}}, "structure": {"cell": {"a": 5.374, "c": 10.236}, "sites": [["Ag", "2b", 0, 0, 0], ["Zn", "2c", "1/3", "2/3", 0.25], ["Ru", "2d", "2/3", "1/3", 0.25], ["F", "12i", 0.0048, 0.3593, 0.6473]], "relaxed_in": "r²SCAN", "starting_structure": "a calculated one from the Alexandria database"}, "ground_state": {"method": "r²SCAN", "program": "our DFT code", "energy_above_hull_meV_per_atom": 54, "magnetic_order": "antiferromagnetic", "kind_of_order_is_decided_in_this_method": false}, "notes_on_the_results": {"notes": ["The remaining notes are on the crystal's structure and ground state.", "The magnetic order is undecided, since the states that were compared may fill their orbitals differently.", "Without a U, the gap in r²SCAN of a compound with moments on an open d shell can be several times too narrow.", "The ground state leaves out spin–orbit coupling, which is strong on Ru, and can change or remove the moments, and with them the order and any gap."]}, "run_times": {"this_property": ["Our DFT code, r²SCAN single point with Bader charges (18 atoms, 168 k-points, spin-polarised): 5.9 min on 16 vCPUs (AMD EPYC)."]}}